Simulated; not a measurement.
{"formula": "La4CoNi3", "space_group": "Pmm2", "property": "relaxed structure and formation energy", "method": {"name": "r²SCAN", "program": "dft", "known_error": "On magnetic metals in our tests, it missed measured formation enthalpies by 0.08 eV per atom and volumes by 2% on average. Its competing phases and elements may have used any of our builds. Put on one zero, their energies agreed within 0.13 meV per atom in nine of ten, but about one magnetic run in fifty ended in another state."}, "notes": ["A learned potential took the relaxation's first steps, and DFT finished it. No distortion of lower symmetry was looked for, except any that an order of spins or orbitals brings, so the crystal may be unstable against one.", "The hull is built from a list of measured and predicted phases of these elements, in the same method. Most of those were relaxed by a learned potential and then loosely by DFT, which in a few left the potential's cell as it was.", "In our tests the cohesive energies of 22 transition metals missed by 0.4 eV per atom on average, and a compound carries its elements' errors in proportion.", "The states at the Fermi level are averaged over about 0.1 eV.", "A label such as La1 counts that element's sites, in the structure's order.", "The formation energy is relative to double hcp La, ferromagnetic fcc Co (lower in r²SCAN than its usual form) and ferromagnetic fcc Ni.", "Our list of phases has no other structure of this formula, so none was compared.", "r²SCAN puts the magnetic metals Cr, Fe and Co too low in energy beside many of their compounds, so one that has been made can seem unstable, most of all where that element is among its competing phases. In our tests, the formation energies of CoSb, Co₂P, Zr₂Co, HfCo₂, FeGe, FeSi and Cr₃Si lay about 0.1 to 0.2 eV per atom above measured ones, but those of Pt's alloys with Cr or Fe (CrPt₃, FePt, FePt₃ and Fe₃Pt) lay about as far below.", "r²SCAN can give a metal moments that are too large, or that the real one lacks, and can choose the wrong order."], "caution": "Some of these results are doubtful; see the notes after them.", "values": {"formation_energy_eV_per_atom": -0.162, "energy_above_hull_meV_per_atom": 53, "cohesive_energy_eV_per_atom": 4.46, "band_gap_eV": 0.0, "states_at_fermi_level_per_eV_per_atom": 0.75, "unenhanced_sommerfeld_coefficient_mJ_per_K2_per_mol_of_atoms": 1.78, "density_g_per_cm3": 7.24, "volume_Å3_per_atom": 22.67, "magnetic_order": "antiferromagnetic", "kind_of_order_is_decided_in_this_method": true, "net_moment_μB_per_formula_unit": 0.0, "dimensions_of_bonding": 3, "is_polar": true, "nearest_neighbours_Å": {"Ni–Ni": 2.64, "Co–Ni": 2.73, "La–Ni": 2.91, "La–Co": 2.95}, "neighbours": {"La1": "6 Ni (2 at 2.97 and 4 at 2.98 Å), 1 Co at 3.12 Å and 8 La (2 at 3.68, 4 at 3.80 and 2 at 3.81 Å)", "La2": "7 Ni (2 at 2.91, 4 at 2.96 and 1 at 3.25 Å) and 8 La (2 at 3.68, 2 at 3.81 and 4 at 3.89 Å)", "La3": "5 Ni (4 at 2.95 and 1 at 3.30 Å), 2 Co at 2.99 Å and 8 La (2 at 3.65, 2 at 3.81 and 4 at 3.89 Å)", "La4": "4 Co at 2.95 Å, 3 Ni (2 at 2.99 and 1 at 3.26 Å) and 8 La (2 at 3.65, 4 at 3.80 and 2 at 3.81 Å)", "Co": "2 Ni at 2.73 Å and 7 La (4 at 2.95, 2 at 2.99 and 1 at 3.12 Å)", "Ni1": "2 Co at 2.73 Å and 7 La (4 at 2.95, 2 at 2.99 and 1 at 3.25 Å)", "Ni2 and Ni3": "2 Ni at 2.64 Å (110° apart) and 7 La at 2.91 to 3.30 Å"}, "shortest_distances_of_other_pairs_Å": {"Co–Co": 3.81}, "lowest_mixture_of_other_formulas": [{"formula": "LaNi", "space_group": "Cmcm", "share_of_atoms": 0.75, "formation_energy_eV_per_atom": -0.264, "structure_is_from": "the Materials Project"}, {"formula": "LaCo", "space_group": "P6_3/mmc", "share_of_atoms": 0.25, "formation_energy_eV_per_atom": -0.07, "structure_is_from": "our own calculations"}], "energy_above_that_mixture_meV_per_atom": 53}, "structure": {"cell": {"a": 3.805, "b": 4.327, "c": 11.017}, "sites": [["La", "1a", 0, 0, 0], ["La", "1b", 0, 0.5, 0.27], ["La", "1c", 0.5, 0, 0.5075], ["La", "1d", 0.5, 0.5, 0.7746], ["Co", "1a", 0, 0, 0.717], ["Ni", "1b", 0, 0.5, 0.5653], ["Ni", "1c", 0.5, 0, 0.2076], ["Ni", "1d", 0.5, 0.5, 0.0704]], "relaxed_in": "r²SCAN", "before_relaxation": {"source": "a calculated one from the Alexandria database", "space_group": "Pmm2", "cell": {"a": 3.854, "b": 4.281, "c": 10.977}, "sites": [["La", "1a", 0, 0, 0], ["La", "1b", 0, 0.5, 0.2757], ["La", "1c", 0.5, 0, 0.5144], ["La", "1d", 0.5, 0.5, 0.7776], ["Co", "1a", 0, 0, 0.723], ["Ni", "1b", 0, 0.5, 0.5673], ["Ni", "1c", 0.5, 0, 0.2139], ["Ni", "1d", 0.5, 0.5, 0.0693]]}}, "notes_on_the_results": {"notes": ["The relaxed crystal is itself among the listed phases, one from Alexandria.", "Against the structure on which the magnetic orders were first compared, the lowest one's relaxation strains the crystal by up to 1.3% and shifts atoms by up to 0.08 Å."]}, "run_times": {"relaxation_and_ground_state": ["The learned potential PET-OMat, first guess at the structure, which DFT may not use (8 atoms): 9 s on 4 vCPUs (AMD EPYC).", "r²SCAN single point, 5 runs (8 atoms): from 17 s (168 k-points, light settings) to 39 s (50 k-points, spin-polarised) on 4 vCPUs (AMD EPYC), summing to 2.5 min.", "r²SCAN single point, 11 runs (spin-polarised): from 20 s (16 atoms, 84 k-points, light settings) to 76 s (16 atoms, 264 k-points) on 16 vCPUs (AMD EPYC), summing to 6.7 min.", "r²SCAN relaxation, 3 runs (spin-polarised): from 56 s (16 atoms, 120 k-points, 5 steps) to 90 s (16 atoms, 120 k-points, 7 steps) on 16 vCPUs (AMD EPYC), summing to 3.8 min.", "r²SCAN single point with band energies (16 atoms, 264 k-points, bands at 137 k-points, spin-polarised): 2.6 min on 16 vCPUs (AMD EPYC).", "Together these used 3.7 vCPU-hours."]}}